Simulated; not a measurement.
{"material": "amorphous SiO₂/largely crystalline HfO₂ with an oxide layer of Hg", "family": "dipole layers between amorphous silica and largely crystalline hafnia", "design": {"dopant": "Hg", "codopant": null, "share": 50}, "added_cations_1e14_per_cm2": {"Hg": 7.26}, "method": "Learned potentials made this structure. NEP89 quenched the two films, and PET-MAD relaxed them, and then, with every mass set to 25 u, melted the middle of the stack at 5000 K, held it at 3200 K for 4.5 ps, cooled it to 1400 K in 9 ps and then to 100 K, and relaxed it. r²SCAN at 500 eV (PAW, Γ point, dipole correction) then relaxed it for up to 12 steps, towards 0.12 eV/Å. Atoms tagged 0 stayed where the potentials put them, and those tagged 2 moved as one body. The undoped stacks' and crystalline oxides' values were calculated beforehand in the DFT code, with the same PAW files. A threshold shift is the vacuum step of a blank, which is the same stack with a layer of HfO₂, less this stack's.", "check_against_measurements": "This method missed its check: for six elements, differences between mean shifts were 0.32 V off, where 0.25 was allowed and predicting no change gives 0.44. That supports a large change's direction, and not its size. The other quantities are unchecked. No measured shift was compared for Hg.", "limits": "There is no silicon channel, gate metal or fixed charge, and the layer was put at the interface by hand. The potentials have no explicit long-range electrostatics. PET-MAD's energies favour large dipoles more than r²SCAN's do, so it probably exaggerates differences between layers. The slab's free faces can set its gap. The melt's height is fixed by an assumed volume for each oxide, which the added thickness mostly repeats.", "note": "This is one small glass. Its step scatters from glass to glass by 0.6 to 1.2 V, depending on the layer, so only the mean of many is a prediction. A state's shares are as the DFT code divides it among the atoms, and another division would give other shares.", "zero_of_the_shifts": "The blank only adds HfO₂ to HfO₂, which should shift nothing, yet its vacuum step lies 0.26 ± 0.05 V from that of the stack with no layer, for an unknown cause. So the zero of these shifts is unsure by about that much, and those from the blank were mostly more negative than the measured ones.", "left_out_of_the_mean_because": "the gap was under 0.2 eV", "r2SCAN": {"vacuum_step_hafnia_less_silica_eV": -0.999, "slab_gap_eV": 0.015, "highest_filled_state_shares": {"O": 0.93, "Si": 0.03, "Hf": 0.01, "Hg": 0.04}, "lowest_empty_state_shares": {"O": 0.7, "Si": 0.01, "Hf": 0.03, "Hg": 0.26}, "threshold_shift_V": -0.59, "largest_force_left_eV_per_angstrom": 0.492, "dopants": {"Hg": {"effective_coordination_number": 3.01, "oxygen_bond_angstrom": 2.245, "share_of_its_oxygens_on_Si": 0.26, "share_of_its_oxygens_on_Hf": 0.74}}, "Si_O_Si_bridges": 44, "oxygens_on_one_Si": 8, "O_O_bonds": 0}, "structure_from_the_learned_potentials": {"cell_angstrom": [10.5, 10.5, 29.0], "elements": "O Si O O Si O O O O O O O Si Si O O Si Si O O Si O O O O O O Si Si O Si Si O Si Si Si O Si O O O Si Si O O O O O Si Si O O Si Si O O O O O O Si O O O O Si O O O O Si O O O O Hf O O Hf O O O O O O O Hf O O O O O O Hf O O O O Hf O O O Hf Hf O O Hf Hf O O O O O O O O Hf O Hf O Hf Hf O Hf O Hf O Hf O Hf Hf O Hf O O Hf O Hf Hf O O Hf O Hf O O O Hg Hg Hg O Hg O O Hg O Hg Hg O Hg", "tags": "1110101000100111000001001001111110110001010111110001001000010100101100101222221122111122212121221122121111222111111212221222212121112121222112111111111111111111", "positions_angstrom": [[3.212, 4.898, 10.536], [9.449, 8.7, 11.441], [7.932, 1.997, 12.203], [10.174, 3.996, 5.194], [4.376, 1.637, 10.83], [6.128, 1.006, 5.672], [4.054, 2.546, 9.569], [4.032, 7.667, 8.295], [0.287, 7.834, 7.51], [8.171, 8.088, 7.859], [8.182, 7.804, 11.949], [9.475, 1.37, 5.585], [5.433, 10.312, 6.566], [3.067, 3.784, 9.358], [9.735, 8.512, 9.863], [9.007, 10.254, 11.586], [9.619, 8.668, 8.26], [2.504, 10.096, 6.828], [2.319, 4.42, 5.572], [2.261, 8.677, 6.026], [0.765, 8.012, 5.965], [7.887, 5.18, 11.438], [1.303, 0.606, 6.455], [10.314, 9.224, 5.355], [0.136, 8.346, 12.472], [5.412, 8.695, 6.248], [7.575, 3.194, 5.496], [2.522, 5.017, 12.011], [3.774, 9.564, 11.944], [4.578, 2.544, 12.128], [7.167, 6.628, 11.396], [8.792, 1.272, 11.028], [10.039, 4.296, 9.859], [4.936, 7.294, 6.991], [4.254, 3.149, 13.59], [0.538, 3.296, 10.614], [6.409, 2.52, 7.798], [6.594, 1.3, 8.859], [6.242, 6.45, 7.438], [1.64, 3.036, 9.464], [8.523, 5.543, 8.418], [1.509, 7.811, 13.166], [10.264, 0.127, 6.239], [8.098, 1.31, 9.535], [1.246, 3.957, 11.933], [5.087, 9.682, 12.923], [5.777, 6.654, 12.24], [6.828, 6.989, 9.873], [9.132, 2.937, 5.902], [0.816, 5.0, 5.826], [6.099, 10.469, 8.049], [1.786, 7.631, 9.832], [6.217, 2.586, 6.173], [9.75, 4.507, 8.292], [1.963, 6.443, 12.43], [9.269, 3.171, 7.506], [0.504, 5.069, 7.424], [4.152, 6.164, 6.115], [0.719, 6.55, 5.262], [4.006, 8.75, 10.575], [3.755, 4.588, 6.345], [3.569, 4.6, 13.207], [2.544, 9.824, 8.42], [3.454, 4.271, 7.909], [2.632, 8.957, 12.906], [7.463, 6.754, 8.431], [5.722, 3.029, 14.243], [7.502, 0.838, 15.276], [3.888, 0.28, 6.425], [4.923, 3.544, 5.847], [3.017, 8.453, 9.286], [9.679, 10.195, 7.702], [1.042, 6.665, 18.592], [2.667, 2.532, 21.786], [10.441, 2.524, 21.981], [4.071, 7.773, 22.276], [2.699, 0.775, 23.737], [7.951, 0.776, 23.737], [7.736, 6.172, 19.69], [5.006, 0.536, 16.552], [10.435, 6.02, 21.985], [7.945, 4.274, 23.752], [3.499, 8.217, 17.041], [3.667, 5.849, 18.091], [5.784, 1.066, 10.283], [5.805, 4.295, 16.493], [9.318, 4.27, 22.276], [2.695, 4.272, 23.747], [0.26, 0.769, 23.796], [6.614, 8.087, 15.803], [2.658, 6.018, 21.789], [1.698, 1.393, 18.271], [7.908, 6.018, 21.791], [5.152, 4.432, 18.349], [7.918, 2.534, 21.791], [10.441, 9.518, 21.977], [8.946, 7.83, 20.141], [1.356, 4.125, 19.473], [1.408, 2.523, 23.369], [7.948, 7.771, 23.742], [3.676, 7.569, 20.111], [5.506, 7.778, 23.806], [6.923, 2.744, 15.807], [7.553, 9.446, 19.738], [3.857, 4.29, 20.166], [8.396, 3.989, 15.203], [4.071, 4.274, 22.276], [6.66, 2.526, 23.373], [5.187, 9.523, 21.984], [9.218, 0.752, 20.083], [8.213, 9.704, 17.82], [0.919, 9.201, 17.142], [0.963, 5.122, 16.551], [9.318, 2.955, 17.972], [6.707, 0.884, 19.947], [0.256, 7.772, 23.801], [4.826, 7.689, 18.534], [5.511, 0.774, 23.799], [9.323, 7.769, 22.273], [5.504, 4.274, 23.805], [5.212, 1.026, 18.617], [4.077, 0.776, 22.272], [2.696, 7.771, 23.744], [6.655, 6.024, 23.376], [5.192, 2.527, 21.983], [8.055, 2.558, 19.509], [5.184, 6.026, 21.99], [2.624, 2.493, 19.619], [2.665, 9.522, 21.788], [6.796, 9.95, 16.49], [1.693, 7.432, 16.772], [4.061, 2.698, 18.173], [1.407, 9.519, 23.368], [3.876, 0.916, 20.117], [7.917, 9.522, 21.789], [10.304, 4.638, 18.234], [0.253, 4.27, 23.802], [9.328, 0.771, 22.271], [6.658, 9.523, 23.37], [6.698, 4.177, 19.608], [6.207, 6.271, 18.182], [1.404, 6.018, 23.373], [6.425, 7.79, 20.035], [2.471, 5.886, 19.727], [10.265, 1.947, 10.999], [6.784, 2.144, 17.795], [3.333, 0.532, 11.358], [0.326, 0.91, 15.112], [6.552, 0.608, 12.842], [7.51, 5.944, 16.202], [5.736, 9.531, 18.38], [2.773, 0.145, 16.662], [8.846, 5.991, 17.967], [9.166, 4.404, 20.13], [1.993, 3.755, 15.536], [3.15, 2.424, 14.551], [8.161, 4.418, 13.235], [0.018, 10.345, 18.67], [1.403, 7.553, 14.762], [5.997, 7.532, 13.982]]}, "structure_after_r2SCAN": {"cell_angstrom": [10.5, 10.5, 29.0], "elements": "O Si O O Si O O O O O O O Si Si O O Si Si O O Si O O O O O O Si Si O Si Si O Si Si Si O Si O O O Si Si O O O O O Si Si O O Si Si O O O O O O Si O O O O Si O O O O Si O O O O Hf O O Hf O O O O O O O Hf O O O O O O Hf O O O O Hf O O O Hf Hf O O Hf Hf O O O O O O O O Hf O Hf O Hf Hf O Hf O Hf O Hf O Hf Hf O Hf O O Hf O Hf Hf O O Hf O Hf O O O Hg Hg Hg O Hg O O Hg O Hg Hg O Hg", "tags": "1110101000100111000001001001111110110001010111110001001000010100101100101222221122111122212121221122121111222111111212221222212121112121222112111111111111111111", "positions_angstrom": [[2.925, 5.186, 10.432], [9.463, 8.747, 11.427], [8.0, 2.058, 12.2], [10.174, 3.996, 5.194], [4.371, 1.781, 10.905], [6.128, 1.006, 5.672], [4.152, 2.936, 9.87], [4.032, 7.667, 8.295], [0.287, 7.834, 7.51], [8.171, 8.088, 7.859], [8.271, 7.766, 11.942], [9.475, 1.37, 5.585], [5.433, 10.312, 6.566], [3.038, 3.945, 9.39], [9.784, 8.523, 9.862], [8.909, 10.261, 11.54], [9.619, 8.668, 8.26], [2.504, 10.096, 6.828], [2.319, 4.42, 5.572], [2.261, 8.677, 6.026], [0.765, 8.012, 5.965], [7.851, 5.163, 11.386], [1.303, 0.606, 6.455], [10.314, 9.224, 5.355], [0.144, 8.555, 12.501], [5.412, 8.695, 6.248], [7.575, 3.194, 5.496], [2.34, 5.166, 11.947], [3.802, 9.682, 11.871], [4.56, 2.424, 12.358], [7.199, 6.644, 11.394], [8.804, 1.29, 11.007], [10.044, 4.254, 9.845], [4.936, 7.294, 6.991], [4.176, 3.373, 13.6], [0.546, 3.264, 10.603], [6.409, 2.52, 7.798], [6.594, 1.3, 8.859], [6.242, 6.45, 7.438], [1.71, 3.036, 9.509], [8.523, 5.543, 8.418], [1.504, 7.993, 13.181], [10.264, 0.127, 6.239], [8.083, 1.322, 9.535], [1.152, 4.022, 11.927], [5.102, 9.829, 12.858], [5.888, 6.738, 12.36], [6.832, 7.021, 9.879], [9.132, 2.937, 5.902], [0.816, 5.0, 5.826], [6.099, 10.469, 8.049], [1.835, 7.767, 9.937], [6.217, 2.586, 6.173], [9.75, 4.507, 8.292], [1.778, 6.538, 12.523], [9.269, 3.171, 7.506], [0.504, 5.069, 7.424], [4.152, 6.164, 6.115], [0.719, 6.55, 5.262], [4.092, 8.832, 10.537], [3.755, 4.588, 6.345], [3.493, 4.72, 13.006], [2.544, 9.824, 8.42], [3.454, 4.271, 7.909], [2.681, 9.044, 12.816], [7.463, 6.754, 8.431], [5.61, 3.556, 14.256], [7.577, 1.582, 15.386], [3.888, 0.28, 6.425], [4.923, 3.544, 5.847], [3.079, 8.51, 9.287], [9.679, 10.195, 7.702], [1.04, 7.49, 18.46], [2.602, 3.378, 21.762], [10.377, 3.37, 21.957], [4.007, 8.62, 22.252], [2.635, 1.621, 23.713], [7.886, 1.622, 23.714], [7.689, 6.995, 19.671], [5.096, 1.401, 16.455], [10.37, 6.866, 21.961], [7.88, 5.121, 23.728], [3.761, 8.936, 16.85], [3.572, 6.659, 17.998], [5.725, 1.184, 10.26], [5.689, 5.155, 16.372], [9.254, 5.117, 22.253], [2.631, 5.118, 23.723], [0.196, 1.615, 23.772], [6.813, 8.886, 15.572], [2.594, 6.864, 21.765], [1.41, 2.14, 18.471], [7.844, 6.864, 21.767], [5.118, 5.17, 18.312], [7.853, 3.38, 21.767], [10.377, 10.365, 21.953], [8.913, 8.668, 20.108], [1.274, 4.958, 19.501], [1.344, 3.369, 23.345], [7.883, 8.618, 23.718], [3.629, 8.385, 20.056], [5.442, 8.624, 23.782], [6.71, 3.418, 15.87], [7.592, 10.266, 19.759], [3.791, 5.123, 20.106], [8.33, 4.43, 15.264], [4.007, 5.121, 22.252], [6.595, 3.372, 23.349], [5.123, 10.369, 21.96], [9.09, 1.596, 20.068], [8.391, 10.584, 17.796], [1.31, 10.019, 16.813], [1.031, 5.621, 16.615], [9.195, 3.698, 18.004], [6.611, 1.685, 19.906], [0.192, 8.618, 23.777], [4.841, 8.475, 18.529], [5.446, 1.621, 23.775], [9.258, 8.616, 22.249], [5.44, 5.121, 23.781], [5.128, 1.801, 18.601], [4.012, 1.623, 22.248], [2.631, 8.618, 23.72], [6.59, 6.87, 23.352], [5.128, 3.373, 21.96], [7.924, 3.404, 19.566], [5.12, 6.872, 21.966], [2.51, 3.3, 19.617], [2.601, 10.368, 21.764], [6.841, 10.629, 16.444], [1.974, 8.03, 16.731], [3.879, 3.47, 18.114], [1.343, 10.365, 23.345], [3.801, 1.737, 20.079], [7.853, 10.368, 21.765], [10.236, 5.358, 18.229], [0.189, 5.116, 23.779], [9.264, 1.617, 22.247], [6.593, 10.37, 23.347], [6.6, 5.065, 19.67], [6.156, 7.028, 18.163], [1.339, 6.865, 23.349], [6.394, 8.631, 19.994], [2.416, 6.708, 19.694], [10.306, 1.892, 10.966], [6.517, 3.196, 17.923], [3.318, 0.62, 11.25], [-0.226, 1.956, 15.215], [6.577, 0.743, 12.825], [7.514, 6.545, 16.183], [5.838, 10.326, 18.269], [2.962, 0.746, 16.291], [8.811, 6.767, 17.912], [9.095, 5.239, 20.1], [1.984, 4.181, 15.642], [3.083, 2.762, 14.672], [8.161, 4.583, 13.241], [-0.206, 11.486, 18.109], [1.477, 7.859, 14.79], [6.17, 7.875, 13.95]]}, "run_times": ["melt and quench of 2 cells with the learned potential PET-MAD, 64 runs (160 atoms): 2,447 to 7,797 s each on 4 vCPUs (AMD EPYC, Intel Xeon).", "r²SCAN relaxation, 121 runs (160 atoms): 114 to 1,939 s each on 16 vCPUs (AMD EPYC, Intel Xeon).", "HSE06 single point, 3 runs (160 atoms): 553 to 1,151 s each on 16 vCPUs (AMD EPYC, Intel Xeon)."]}